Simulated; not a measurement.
{"formula": "Zr6ZnGa5", "space_group": "Immm", "property": "electric field gradients and quadrupole couplings", "method": {"name": "r²SCAN", "program": "dft", "known_error": "In our tests on 74 crystals, 83 quadrupole couplings of various elements lay typically 10% from the measured ones, and within 25% four times in five, though small ones can be far off."}, "notes": ["The gradients are for atoms at rest. Vzz is the tensor's principal value of largest size. A coupling is the size of eQVzz/h, for the isotope's tabulated quadrupole moment Q (Stone, IAEA, INDC(NDS)-0833, 2021). A site's number counts its element's sites in the structure's order."], "caution": "Some of these results are doubtful; see the notes after them.", "structure": {"cell": {"a": 4.309, "b": 8.017, "c": 12.916}, "sites": [["Zr", "4g", 0, 0.2522, 0], ["Zr", "8l", 0, 0.249, 0.333], ["Zn", "2b", 0, 0.5, 0.5], ["Ga", "2c", 0.5, 0.5, 0], ["Ga", "4i", 0, 0, 0.1624], ["Ga", "4j", 0.5, 0, 0.332]], "relaxed_in": "r²SCAN", "starting_structure": "a calculated one from the Alexandria database"}, "values": {"sites": {"Zr1": {"Vzz_1e21_V_per_m2": 3.81, "asymmetry": 0.2, "isotope": "91Zr", "quadrupole_coupling_size_MHz": 16.2, "highest_NQR_line_MHz": 4.83}, "Zr2": {"Vzz_1e21_V_per_m2": 3.6, "asymmetry": 0.11, "isotope": "91Zr", "quadrupole_coupling_size_MHz": 15.3, "highest_NQR_line_MHz": 4.59}, "Zn": {"Vzz_1e21_V_per_m2": -5.1, "asymmetry": 0.04, "isotope": "67Zn", "quadrupole_coupling_size_MHz": 15.1, "highest_NQR_line_MHz": 4.52}, "Ga1": {"Vzz_1e21_V_per_m2": -8.56, "asymmetry": 0.03, "Vzz_axis": "along b", "isotope": "69Ga", "quadrupole_coupling_size_MHz": 35.4, "highest_NQR_line_MHz": 17.7}, "Ga2": {"Vzz_1e21_V_per_m2": -7.73, "asymmetry": 0.04, "Vzz_axis": "along b", "isotope": "69Ga", "quadrupole_coupling_size_MHz": 32.0, "highest_NQR_line_MHz": 16.0}, "Ga3": {"Vzz_1e21_V_per_m2": -9.2, "asymmetry": 0.02, "Vzz_axis": "along b", "isotope": "69Ga", "quadrupole_coupling_size_MHz": 38.0, "highest_NQR_line_MHz": 19.0}}}, "ground_state": {"method": "r²SCAN", "program": "dft", "energy_above_hull_meV_per_atom": 125, "magnetic_order": "none"}, "notes_on_the_results": {"notes": ["By Löwdin's projections, Ga1's p orbital along the axis of Vzz holds 0.95 electrons, and the two across it 0.73 each on average; Ga2's p orbital along the axis of Vzz holds 0.92 electrons, and the two across it 0.82 each on average; Ga3's p orbital along the axis of Vzz holds 0.93 electrons, and the two across it 0.73 each on average. These counts move charge from anions to cations, so they compare only between sites with like neighbours, and to about 0.03 electron. In our tests such counts followed large changes of a gradient, but not always those of about 10%.", "At Zr1, Zr2 and Zn, a coarser mesh of k-points may change the gradient by up to a quarter, or by 0.04 × 10²¹ V/m² where it is small."]}, "run_times": {"this_property": ["r²SCAN single point with electric field gradients (12 atoms, 864 k-points): 16 s on 16 vCPUs (AMD EPYC).", "r²SCAN single point with electric field gradients (12 atoms, 384 k-points): 41 s on 4 vCPUs (Intel Xeon).", "r²SCAN single point (12 atoms, 384 k-points): 60 s on 4 vCPUs (Intel Xeon).", "Together these used 11 vCPU-minutes."]}}